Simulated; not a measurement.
{"formula": "Cr2Rh5Ir", "space_group": "Amm2", "property": "plasma frequency and Fermi velocity", "method": {"name": "r²SCAN", "program": "The DFT code and BoltzTraP2 26.3.1", "known_error": "In our tests on 28 metals, its plasma frequencies missed the measured ones by 13% in the median and were mostly too high, most of all in the magnets Fe and FeSn, at 1.7 and 2.6 times the measured."}, "notes": ["BoltzTraP2 interpolated the bands from 693 irreducible k-points. The sums over the Fermi surface are at 300 K, without spin–orbit coupling. The plasma frequency is Drude's, unscreened. All electrons are taken to have one mean free path λ, which isn't calculated. Correlations that make electrons heavier are left out.", "These are the figures of the magnetic order that is given, and can change much with that order.", "The remaining notes are on the crystal's structure and ground state.", "r²SCAN puts the magnetic metals Cr, Fe and Co too low in energy beside many of their compounds, so one that has been made can seem unstable, most of all where that element is among its competing phases.", "r²SCAN can give a metal moments that are too large, or that the real one lacks, and can choose the wrong order."], "caution": "The crystal's structure or ground state is in some doubt; see the notes after the results.", "values": {"plasma_frequency_eV": 4.29, "rms_fermi_velocity_1e5_m_per_s": 3.13, "resistivity_times_mean_free_path_1e-16_ohm_m2": 9.04, "lowest_plasma_frequency_eV": 3.38, "highest_plasma_frequency_eV": 4.69, "resistivity_times_mean_free_path_along_best_axis_1e-16_ohm_m2": 7.76, "resistivity_times_mean_free_path_along_worst_axis_1e-16_ohm_m2": 13.4}, "structure": {"cell": {"a": 4.297, "b": 5.388, "c": 9.357}, "sites": [["Cr", "2a", 0, 0, 0], ["Cr", "2b", 0.5, 0, 0.3349], ["Rh", "2a", 0, 0, 0.4994], ["Rh", "4d", 0, 0.2475, 0.2514], ["Rh", "4e", 0.5, 0.2479, 0.0838], ["Ir", "2b", 0.5, 0, 0.8358]], "relaxed_in": "r²SCAN", "starting_structure": "a calculated one from the Open Quantum Materials Database"}, "ground_state": {"method": "r²SCAN", "program": "dft", "energy_above_hull_meV_per_atom": 25, "magnetic_order": "antiferromagnetic"}, "notes_on_the_results": {"notes": ["The plasma frequency is 4.69 eV along c, 4.66 along b and 3.38 along a, with a root mean square of 4.29. On their own k-mesh, these sums have 0.97 states per eV and atom at the Fermi level.", "The resistivity times λ is 7.76 × 10⁻¹⁶ Ω m² along c, 7.79 along b and 13.4 along a, with a harmonic mean of 9.04.", "The remaining notes are on the crystal's structure and ground state.", "In its magnetic order, a distortion shifts atoms by up to 0.02 Å, which is averaged out in the structure that is given."]}, "run_times": {"this_property": ["r²SCAN single point with band energies, 9 runs (16 atoms, 405 k-points, spin-polarised): from 47 s (bands at 105 k-points) to 1.7 min (bands at 231 k-points) on 16 vCPUs (AMD EPYC), summing to 12 min.", "BoltzTraP2, band interpolation and Boltzmann transport, 3 runs (16 atoms, 40 bands): from 8 s (105 irreducible k-points) to 13 s (693 irreducible k-points) on 4 vCPUs (AMD EPYC), summing to 31 s.", "Together these used 3.3 vCPU-hours."]}}